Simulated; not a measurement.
{"formula": "Rb2PbCeSe4", "space_group": "P2/m", "property": "Bader charges", "method": {"name": "r²SCAN+rVV10, with Bader's analysis of the density", "program": "our DFT code", "known_error": "In our tests on over 100 crystals, our DFT code's and VASP's mean charges of an element differed by 0.01 e in the median, and by about 0.3 e at most, in perchlorates, where our DFT code's match a calculation with all the electrons."}, "notes": ["A Bader charge is not an oxidation state: in a salt it's usually smaller, and in an alloy it also counts how the atoms share the space.", "Our own script averages the atoms' charges, and gives any maximum of the density on a bond between two like atoms of a non-metal or metalloid to those atoms.", "The values leave out spin–orbit coupling.", "The remaining notes are on the crystal's structure and ground state.", "r²SCAN leaves the 4f electron of trivalent Ce at the Fermi level, which can make an insulator a metal. A partly filled 4f shell has several states in r²SCAN, and a calculation can end in one that is up to 0.1 eV per atom above the lowest.", "Without spin–orbit coupling, the gap in r²SCAN+rVV10 of a compound of Pb, Bi or Po can be far wider than the real one, as it is in PbTe and Bi₂Te₃.", "With spin–orbit coupling a gap in r²SCAN+rVV10 is usually too narrow, so it needn't be nearer the real one than the gap without."], "caution": "The crystal's structure or ground state is in some doubt; see the notes after the results.", "structure": {"cell": {"a": 7.585, "b": 4.357, "c": 8.196, "beta": 107.46}, "sites": [["Rb", "1a", 0, 0, 0], ["Rb", "1e", 0.5, 0.5, 0], ["Pb", "1f", 0, 0.5, 0.5], ["Ce", "1g", 0.5, 0, 0.5], ["Se", "2m", 0.2569, 0, 0.703], ["Se", "2n", 0.2826, 0.5, 0.3013]], "relaxed_in": "r²SCAN+rVV10", "starting_structure": "a calculated one from the Alexandria database"}, "values": {"mean_charges_e": {"Rb": 0.79, "Pb": 0.96, "Ce": 1.86, "Se": -1.1}, "mean_basin_volumes_Å3": {"Rb": 29.0, "Pb": 26.1, "Ce": 20.1, "Se": 38.5}}, "ground_state": {"method": "r²SCAN+rVV10", "program": "our DFT code", "energy_above_hull_meV_per_atom": 6, "magnetic_order": "none"}, "notes_on_the_results": {"notes": ["The remaining notes are on the crystal's structure and ground state.", "Its Ce comes out tetravalent, with no moment, which is doubtful in a compound without N, O, F or Cl: in our tests Ce was trivalent in all 30 such compounds that had a gap and a measured structure, though most of their formulas ask for that. So the real crystal, if it exists, may have moments on Ce, and then a narrower gap or none, whatever the method's usual error."]}, "run_times": {"this_property": ["Our DFT code, r²SCAN+rVV10 single point with Bader charges (8 atoms, 144 k-points): 77 s on 4 vCPUs (Intel Xeon)."]}}